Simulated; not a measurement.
{"formula": "Mg2AgAu4Al", "space_group": "R-3m", "property": "electric field gradients and quadrupole couplings", "method": {"name": "r²SCAN", "program": "dft", "known_error": "In our tests on 74 crystals, 83 quadrupole couplings of various elements lay typically 10% from the measured ones, and within 25% four times in five, though small ones can be far off."}, "notes": ["The gradients are for atoms at rest. Vzz is the tensor's principal value of largest size. A coupling is the size of eQVzz/h, for the isotope's tabulated quadrupole moment Q (Stone, IAEA, INDC(NDS)-0833, 2021). A site's number counts its element's sites in the structure's order. The gradients are calculated with harder PAW data than usual, which can change the gradients at elements other than Au by about a tenth.", "Spin–orbit coupling is left out, which can move the gradients at and beside Au. In our tests it moved some heavy elements' by next to nothing, and Bi's in Bi₂Se₃ by over half."], "caution": "Some of these results are doubtful; see the notes after them.", "values": {"sites": {"Mg": {"Vzz_1e21_V_per_m2": 0.31, "asymmetry": 0.0, "isotope": "25Mg", "quadrupole_coupling_size_MHz": 1.51, "highest_NQR_line_MHz": 0.453}, "Ag": {"Vzz_1e21_V_per_m2": -0.49, "asymmetry": 0.0}, "Al": {"Vzz_1e21_V_per_m2": -0.73, "asymmetry": 0.0, "isotope": "27Al", "quadrupole_coupling_size_MHz": 2.57, "highest_NQR_line_MHz": 0.771}}}, "structure": {"cell": {"a": 4.576, "c": 22.545}, "sites": [["Mg", "6c", 0, 0, 0.2555], ["Ag", "3a", 0, 0, 0], ["Au", "6c", 0, 0, 0.1314], ["Au", "6c", 0, 0, 0.3834], ["Al", "3b", 0, 0, 0.5]], "relaxed_in": "r²SCAN", "starting_structure": "a calculated one from the Alexandria database"}, "ground_state": {"method": "r²SCAN", "program": "dft", "energy_above_hull_meV_per_atom": 1, "magnetic_order": "none"}, "notes_on_the_results": {"notes": ["At Au1, a coarser mesh of k-points changes the gradient by 13%.", "At Au2, a coarser mesh of k-points changes the gradient by 18%.", "By Löwdin's projections, Au1's d orbitals hold 9.74 electrons, and dxy + dx²−y² − (dxz + dyz)/2 − dz² is −0.04, with z along the axis of Vzz; Au2's d orbitals hold 9.79 electrons, and dxy + dx²−y² − (dxz + dyz)/2 − dz² is +0.04, with z along the axis of Vzz. These counts move charge from anions to cations, so they compare only between sites with like neighbours, and to about 0.03 electron. A positive imbalance makes Vzz more positive, but uneven p orbitals, which aren't counted, often outweigh it.", "At Mg, Ag and Al, a coarser mesh of k-points may change the gradient by up to a quarter, or by 0.04 × 10²¹ V/m² where it is small."]}, "run_times": {"this_property": ["r²SCAN single point with electric field gradients (8 atoms, 2,916 k-points, 800 eV cutoff): 42 s on 16 vCPUs (AMD EPYC).", "r²SCAN single point with electric field gradients (8 atoms, 1,372 k-points, 800 eV cutoff): 61 s on 4 vCPUs (AMD EPYC).", "r²SCAN single point (8 atoms, 864 k-points): 21 s on 4 vCPUs (AMD EPYC).", "Together these used 17 vCPU-minutes."]}}